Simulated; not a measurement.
{"formula": "SmFeO3", "space_group": "Pnma", "property": "relaxed structure and ground state", "method": {"name": "r²SCAN+rVV10", "program": "our DFT code", "in_general": "The crystal is relaxed with density functional theory in our DFT code, a plane-wave PAW code, using r²SCAN+rVV10, with spin. That is r²SCAN, a meta-GGA functional, with the nonlocal rVV10 term for dispersion forces. DFT starts from a learned potential's guess (PET-MAD or PET-OMat) where that lies near the starting structure, and from the starting structure too where the guess goes far. A few collinear magnetic orders are tried wherever a moment survives, and the relaxation keeps the starting symmetry unless such an order lowers it. All this is at 0 K, for perfectly ordered crystals, without zero-point energy, spin–orbit coupling or a Hubbard U.", "caveats": ["Sm's empty 4f level may really lie below the conduction band, and narrow the gap.", "Holding 4f in the core leaves false steps in formation energy. Beyond La's own error against measurement, our sesquioxides in plain r²SCAN are bound too weakly by 0.4 eV for each Pr, 0.25 for Nd and 0.1 for Sm, and too strongly by up to 0.1 for Tb to Er and 0.2 for Tm.", "The steps are smaller in alloys. The energy above competing phases mostly cancels these steps. A frozen 4f shell overstates the lanthanides' contraction. In our r²SCAN tests against measured cells, insulators' volumes were typically 2% too large with Pr or Nd and 1 to 2% too small with Dy to Tm, against 0.5% too large with Y, La or Lu.", "Our PAW files hold the 4f electrons of Sm in the core, as those of a trivalent ion, so its 4f moments and levels are left out unless a method treats that shell by name."]}, "notes": ["Sm is calculated as trivalent, with its 4f electrons held in the core, so their moment and levels are left out. Its PAW file is pslibrary's, regenerated by Quantum ESPRESSO 7.5's atomic code with an added f projector that was set by agreement with VASP.", "Holding 4f in the core leaves false steps in formation energy. Beyond La's own error against measurement, our sesquioxides in plain r²SCAN are bound too weakly by 0.4 eV for each Pr, 0.25 for Nd and 0.1 for Sm, and too strongly by up to 0.1 for Tb to Er and 0.2 for Tm. Gd's and Lu's, with 4f in the valence, are 0.15 and 0.2 too weak on that scale. The steps are smaller in alloys. The energy above competing phases mostly cancels these steps. A frozen 4f shell overstates the lanthanides' contraction. In our r²SCAN tests against measured cells, insulators' volumes were typically 2% too large with Pr or Nd and 1 to 2% too small with Dy to Tm, against 0.5% too large with Y, La or Lu. Sm's empty 4f level may really lie below the conduction band, and narrow the gap."], "structure": {"cell": {"a": 5.606, "b": 7.668, "c": 5.354}, "sites": [["Sm", "4c", 0.0618, 0.25, 0.5156], ["Fe", "4a", 0, 0, 0], ["O", "4c", 0.4716, 0.25, 0.4044], ["O", "8d", 0.201, 0.5501, 0.3003]], "relaxed_in": "r²SCAN+rVV10", "starting_structure": "a measured one from the Crystallography Open Database", "before_relaxation": {"space_group": "Pnma", "cell": {"a": 5.592, "b": 7.706, "c": 5.398}, "sites": [["Sm", "4c", 0.0555, 0.25, 0.5147], ["Fe", "4a", 0, 0, 0], ["O", "4c", 0.474, 0.25, 0.408], ["O", "8d", 0.199, 0.545, 0.303]]}}, "values": {"volume_Å3_per_atom": 11.51, "density_g_per_cm3": 7.34, "band_gap_eV": 1.65, "least_direct_gap_eV": 1.65, "magnetic_order_without_4f_moments": "antiferromagnetic", "net_spin_moment_without_4f_moments_μB_per_formula_unit": 0.0, "largest_atomic_spin_moment_without_4f_moments_μB": 3.79}, "measured": ["Measured at an unlisted temperature: a = 5.592 Å, b = 7.706 Å and c = 5.398 Å (Sangaletti et al., Journal of the European Ceramic Society 21, 719, 2001; COD 1526441). The relaxed volume is 1.1% smaller. In the measured cell, the relaxed fractional coordinates put every atom within 0.05 Å of its measured place."], "notes_on_the_results": {"notes": ["Relaxed SmFeO₃: space group Pnma, 20 atoms in the primitive cell, 11.51 Å³ per atom, 7.34 g/cm³", "Neighbours: Sm has 8 O at 2.30 to 2.69 Å [1 more O at 3.15 Å]. Fe has 6 O (2 at 1.99, 2 at 2.00 and 2 at 2.02 Å) [FeO₆ octahedron]. O1 has 2 Fe at 1.99 Å (149° apart) and 2 Sm at 2.30 and 2.37 Å. O2 has 2 Fe at 2.00 and 2.02 Å (149° apart) and 3 Sm (1 at 2.34, 1 at 2.54 and 1 at 2.69 Å). The shortest Sm–Fe distance is 3.12 Å, Sm–Sm 3.76 Å and Fe–Fe 3.83 Å.", "Formation energy: −2.848 eV per atom, from rhombohedral Sm (space group R-3m), ferromagnetic bcc Fe (space group Im-3m) and O₂ molecules.", "Magnetism: antiferromagnetic, with no net moment. Spins are opposed in all of the Fe–Fe pairs at 3.83 Å and in all at 3.88 Å. The spins form alternating (110) layers, 2.3 Å apart. The pairs that O bridges at over 140° are Fe–O–Fe at 3.83 Å (149°) and 3.88 Å (149°), all opposed. The moments within atomic spheres, whose radii are about 0.4 of each atom's shortest bond and so grow with it, are Fe ±3.79 μB. Sm's 4f moment is left out, since its 4f electrons are held in the core.", "This is the lowest state found from 18 collinear starts. On the structure relaxed from parallel spins, rougher runs with fewer k-points give the states these energies in meV per Fe, by the share of Fe–Fe pairs that are opposed: this order (all at 3.85 Å, all at 3.89 Å and none at 5.37 Å), −288; half at 3.85 Å, all at 3.89 Å and none at 5.37 Å, −249; all at 3.85 Å, half at 3.89 Å and none at 5.37 Å, −208; all at 3.85 Å, half at 3.89 Å and all at 5.37 Å, −206; parallel, 0. With each relaxed and with the full k-points, this state lies 298 meV per Fe below parallel spins. The list leaves out further states, from −205 up. In the list, the state at 0 is a metal.", "Band gap (r²SCAN+rVV10): 1.65 eV, direct, at the zone-boundary point k = (0, 0.5, 0.5). Here k is in the reciprocal axes of the conventional cell."]}, "run_times": {"this_calculation": ["Our DFT code, r²SCAN+rVV10 single point, 2 runs (20 atoms): 13 s (90 k-points, light settings) and 16 s (36 k-points, spin-polarised) on 4 vCPUs.", "Our DFT code, r²SCAN+rVV10 single point, 24 runs (spin-polarised): from 6 s (20 atoms, 96 k-points, light settings) to 77 s (40 atoms, 48 k-points, light settings) on 16 vCPUs, summing to 8.8 min.", "Our DFT code, r²SCAN+rVV10 relaxation, 2 runs (20 atoms, spin-polarised): 17 s (36 k-points, 6 steps) and 25 s (90 k-points, 5 steps) on 16 vCPUs.", "Our DFT code, r²SCAN+rVV10 single point with band energies, 2 runs (20 atoms, 180 k-points, spin-polarised): 20 s (bands at 102 k-points) and 24 s (bands at 35 k-points) on 16 vCPUs.", "Together these used 2.8 vCPU-hours."]}}